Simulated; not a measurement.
{"material": "amorphous SiO₂/largely crystalline HfO₂ with an oxide layer of 50% Pb and 50% Sr", "family": "dipole layers between amorphous silica and largely crystalline hafnia", "design": {"dopant": "Sr", "codopant": "Pb", "share": 50}, "added_cations_1e14_per_cm2": {"Pb": 3.63, "Sr": 3.63}, "method": "Learned potentials made this structure. NEP89 quenched the two films, and PET-MAD relaxed them, and then, with every mass set to 25 u, melted the middle of the stack at 5000 K, held it at 3200 K for 4.5 ps, cooled it to 1400 K in 9 ps and then to 100 K, and relaxed it. r²SCAN at 500 eV (PAW, Γ point, dipole correction) then relaxed it for up to 12 steps, towards 0.12 eV/Å. Atoms tagged 0 stayed where the potentials put them, and those tagged 2 moved as one body. The undoped stacks' and crystalline oxides' values were calculated beforehand in the DFT code, with the same PAW files. A threshold shift is the vacuum step of a blank, which is the same stack with a layer of HfO₂, less this stack's.", "check_against_measurements": "This method missed its check: for six elements, differences between mean shifts were 0.32 V off, where 0.25 was allowed and predicting no change gives 0.44. That supports a large change's direction, and not its size. The other quantities are unchecked. No measured shift was compared for Pb. Measured with Sr alone, in other stacks: the most negative of five caps of unknown dose (Kirsch et al., Applied Physics Letters, 2008), whose shifts were 0.25 to 0.6 V in size (Sivasubramani et al., VLSI Symposium 2007).", "limits": "There is no silicon channel, gate metal or fixed charge, and the layer was put at the interface by hand. The potentials have no explicit long-range electrostatics. PET-MAD's energies favour large dipoles more than r²SCAN's do, so it probably exaggerates differences between layers. The slab's free faces can set its gap. The melt's height is fixed by an assumed volume for each oxide, which the added thickness mostly repeats.", "note": "This is one small glass. Its step scatters from glass to glass by 0.6 to 1.2 V, depending on the layer, so only the mean of many is a prediction. A state's shares are as the DFT code divides it among the atoms, and another division would give other shares.", "zero_of_the_shifts": "The blank only adds HfO₂ to HfO₂, which should shift nothing, yet its vacuum step lies 0.26 ± 0.05 V from that of the stack with no layer, for an unknown cause. So the zero of these shifts is unsure by about that much, and those from the blank were mostly more negative than the measured ones.", "threshold_shift_of_all_cells_V": {"mean": -1.064, "standard_error": 0.081, "cells": 126, "mean_from_the_stack_with_no_layer": -0.791}, "r2SCAN": {"vacuum_step_hafnia_less_silica_eV": -0.791, "slab_gap_eV": 4.27, "highest_filled_state_shares": {"O": 0.9, "Si": 0.0, "Hf": 0.03, "Sr": 0.01, "Pb": 0.06}, "lowest_empty_state_shares": {"O": 0.45, "Si": 0.01, "Hf": 0.32, "Sr": 0.02, "Pb": 0.2}, "threshold_shift_V": -0.985, "largest_force_left_eV_per_angstrom": 0.088, "dopants": {"Pb": {"effective_coordination_number": 3.9, "oxygen_bond_angstrom": 2.411, "share_of_its_oxygens_on_Si": 0.5, "share_of_its_oxygens_on_Hf": 0.72}, "Sr": {"effective_coordination_number": 5.86, "oxygen_bond_angstrom": 2.587, "share_of_its_oxygens_on_Si": 0.26, "share_of_its_oxygens_on_Hf": 0.84}}, "Si_O_Si_bridges": 43, "oxygens_on_one_Si": 10, "O_O_bonds": 0}, "structure_from_the_learned_potentials": {"cell_angstrom": [10.5, 10.5, 30.0], "elements": "O O Si O Si Si Si O O O O Si O O O O O O O Si O Si O Si O Si Si O O Si O Si O O O O O Si O O Si O Si Si O O Si O O O O Si Si O O O Si O Si O O O O O O O O Si O Si Si O O O O O Hf O O Hf Hf Hf O O Hf O O O O O Hf O O Hf Hf Hf Hf O O O O O Hf O Hf O O O Hf O O O O O O O Hf Hf Hf Hf Hf O Hf Hf O O O O O O Hf O O Hf O O O Hf O O Hf O O O O Sr Sr O Sr O O Pb Pb Sr Pb Pb O O O O", "tags": "1010111001001001011010101001001001000011101110100000010011100111011000101121211111112112222112121211112112212112222211111121211111112111122111111111111111111111", "positions_angstrom": [[3.473, 1.432, 10.158], [4.858, 1.587, 7.754], [5.039, 6.974, 9.603], [4.294, 5.002, 6.832], [7.973, 1.02, 10.995], [3.607, 0.978, 11.727], [3.18, 5.891, 11.902], [9.667, 4.363, 6.236], [8.791, 8.791, 8.38], [0.803, 3.177, 12.758], [9.619, 6.216, 7.9], [8.195, 3.984, 6.857], [4.308, 6.16, 10.769], [8.882, 0.385, 5.285], [7.023, 5.058, 6.501], [10.307, 3.691, 10.344], [2.601, 3.229, 6.02], [1.262, 8.822, 14.358], [4.226, 9.968, 11.612], [2.325, 1.642, 6.121], [3.184, 4.35, 20.061], [7.65, 1.052, 6.131], [2.414, 7.228, 12.422], [9.894, 7.629, 8.636], [6.598, 0.198, 10.725], [5.708, 5.776, 7.089], [1.197, 8.036, 6.36], [8.279, 7.225, 12.336], [0.794, 8.129, 7.958], [0.125, 5.529, 6.806], [5.82, 8.241, 10.227], [8.999, 10.402, 8.385], [2.305, 1.253, 7.724], [2.123, 4.852, 11.224], [0.942, 1.291, 5.378], [7.701, 0.554, 7.683], [5.988, 5.991, 8.676], [3.509, 1.893, 8.631], [6.33, 8.899, 12.704], [4.05, 5.206, 13.099], [7.259, 7.826, 13.491], [0.524, 9.231, 5.508], [5.73, 9.45, 11.322], [2.356, 7.726, 14.015], [8.217, 5.232, 10.617], [8.339, 3.732, 8.454], [0.664, 4.287, 11.62], [3.242, 3.494, 8.64], [4.696, 9.592, 7.197], [5.389, 7.23, 6.427], [7.774, 2.646, 6.078], [4.857, 0.524, 6.496], [4.173, 8.086, 7.104], [7.82, 2.624, 10.651], [3.883, 7.493, 8.598], [3.593, 0.827, 5.512], [8.716, 3.811, 9.993], [2.136, 0.922, 12.459], [9.159, 6.358, 11.336], [1.544, 5.079, 7.466], [6.196, 0.616, 5.597], [10.444, 1.093, 14.056], [6.407, 6.594, 14.123], [9.896, 7.313, 10.233], [0.556, 6.672, 5.739], [9.087, 0.431, 9.927], [10.286, 5.548, 12.175], [10.387, 0.167, 5.865], [2.803, 8.039, 6.244], [2.924, 4.26, 7.235], [1.326, 1.842, 13.574], [10.269, 0.291, 7.475], [5.161, 2.716, 21.385], [8.484, 1.012, 21.954], [6.132, 4.47, 22.891], [9.065, 0.974, 18.035], [1.857, 6.216, 23.868], [5.034, 6.282, 21.457], [3.71, 2.446, 18.267], [1.79, 5.958, 19.914], [6.028, 7.106, 18.569], [1.989, 2.641, 19.686], [6.879, 3.413, 13.892], [8.563, 7.915, 21.908], [9.542, 0.967, 23.646], [8.136, 2.667, 20.01], [4.635, 0.168, 16.469], [6.131, 0.969, 22.899], [8.328, 2.717, 23.993], [3.187, 7.968, 23.83], [7.02, 6.222, 22.273], [9.483, 3.738, 15.088], [8.175, 8.631, 14.548], [1.858, 9.713, 23.872], [4.048, 7.98, 21.98], [7.021, 2.718, 22.274], [4.275, 4.345, 17.913], [8.326, 6.212, 23.988], [7.596, 6.287, 20.217], [2.259, 6.363, 14.92], [3.876, 4.513, 15.917], [6.025, 3.515, 17.058], [9.544, 4.468, 23.633], [1.115, 2.724, 17.91], [7.538, 2.452, 17.827], [3.183, 0.965, 23.819], [0.106, 2.709, 22.93], [5.483, 5.314, 19.067], [7.021, 9.719, 22.276], [8.499, 4.476, 21.876], [2.567, 6.119, 21.965], [8.326, 9.713, 23.999], [0.105, 6.215, 22.932], [0.105, 9.713, 22.941], [6.13, 7.969, 22.9], [0.818, 4.462, 24.706], [4.109, 4.447, 21.968], [4.149, 1.01, 22.041], [8.511, 2.287, 14.271], [9.118, 4.624, 19.85], [4.458, 6.168, 14.909], [7.829, 7.877, 18.08], [9.543, 7.968, 23.642], [8.859, 7.957, 19.822], [3.185, 4.469, 23.818], [6.326, 1.031, 18.565], [2.301, 10.138, 18.212], [5.051, 9.702, 21.46], [7.656, 1.547, 15.875], [0.578, 4.172, 20.167], [4.452, 0.495, 18.357], [2.591, 9.724, 22.027], [0.817, 0.968, 24.715], [9.158, 0.734, 19.985], [2.54, 7.922, 20.156], [5.454, 6.664, 16.705], [10.306, 9.365, 19.691], [1.856, 2.714, 23.866], [0.816, 7.962, 24.713], [4.907, 8.764, 18.599], [1.736, 9.84, 20.112], [2.519, 5.77, 18.069], [10.273, 6.487, 19.607], [2.673, 2.706, 22.012], [4.551, 1.958, 12.582], [7.058, 9.762, 16.533], [7.674, 5.182, 15.81], [7.751, 9.702, 20.327], [4.704, 2.236, 15.132], [8.344, 1.004, 12.542], [0.624, 1.171, 20.331], [5.778, 3.798, 12.011], [3.081, 8.223, 17.14], [1.277, 4.376, 15.974], [10.065, 9.497, 13.093], [0.697, 0.884, 16.791], [3.902, 8.085, 14.464], [3.243, 0.872, 20.184], [2.159, 2.254, 14.872], [8.58, 4.29, 17.984]]}, "structure_after_r2SCAN": {"cell_angstrom": [10.5, 10.5, 30.0], "elements": "O O Si O Si Si Si O O O O Si O O O O O O O Si O Si O Si O Si Si O O Si O Si O O O O O Si O O Si O Si Si O O Si O O O O Si Si O O O Si O Si O O O O O O O O Si O Si Si O O O O O Hf O O Hf Hf Hf O O Hf O O O O O Hf O O Hf Hf Hf Hf O O O O O Hf O Hf O O O Hf O O O O O O O Hf Hf Hf Hf Hf O Hf Hf O O O O O O Hf O O Hf O O O Hf O O Hf O O O O Sr Sr O Sr O O Pb Pb Sr Pb Pb O O O O", "tags": "1010111001001001011010101001001001000011101110100000010011100111011000101121211111112112222112121211112112212112222211111121211111112111122111111111111111111111", "positions_angstrom": [[3.539, 1.395, 10.142], [4.858, 1.587, 7.754], [5.032, 6.944, 9.606], [4.294, 5.002, 6.832], [8.091, 0.936, 11.014], [3.716, 0.9, 11.692], [3.251, 5.745, 11.911], [9.667, 4.363, 6.236], [8.791, 8.791, 8.38], [0.798, 3.001, 12.72], [9.619, 6.216, 7.9], [8.195, 3.984, 6.857], [4.3, 6.083, 10.729], [8.882, 0.385, 5.285], [7.023, 5.058, 6.501], [10.366, 3.6, 10.306], [2.601, 3.229, 6.02], [1.385, 8.601, 14.427], [4.326, 9.891, 11.578], [2.325, 1.642, 6.121], [3.621, 4.048, 19.985], [7.65, 1.052, 6.131], [2.466, 7.049, 12.47], [9.894, 7.629, 8.636], [6.728, 0.091, 10.773], [5.708, 5.776, 7.089], [1.197, 8.036, 6.36], [8.371, 7.166, 12.285], [0.794, 8.129, 7.958], [0.125, 5.529, 6.806], [5.872, 8.156, 10.252], [8.999, 10.402, 8.385], [2.305, 1.253, 7.724], [2.204, 4.674, 11.268], [0.942, 1.291, 5.378], [7.701, 0.554, 7.683], [5.988, 5.991, 8.676], [3.509, 1.893, 8.631], [6.416, 8.796, 12.742], [4.187, 5.076, 13.063], [7.374, 7.705, 13.478], [0.524, 9.231, 5.508], [5.832, 9.356, 11.353], [2.491, 7.513, 14.074], [8.289, 5.155, 10.615], [8.339, 3.732, 8.454], [0.718, 4.154, 11.609], [3.242, 3.494, 8.64], [4.696, 9.592, 7.197], [5.389, 7.23, 6.427], [7.774, 2.646, 6.078], [4.857, 0.524, 6.496], [4.173, 8.086, 7.104], [7.9, 2.535, 10.651], [3.883, 7.493, 8.598], [3.593, 0.827, 5.512], [8.771, 3.737, 9.982], [2.239, 0.814, 12.398], [9.245, 6.28, 11.307], [1.544, 5.079, 7.466], [6.196, 0.616, 5.597], [10.626, 0.905, 14.074], [6.561, 6.432, 14.071], [9.955, 7.271, 10.22], [0.556, 6.672, 5.739], [9.183, 0.403, 9.912], [10.364, 5.444, 12.14], [10.387, 0.167, 5.865], [2.803, 8.039, 6.244], [2.924, 4.26, 7.235], [1.452, 1.71, 13.532], [10.269, 0.291, 7.475], [5.624, 2.418, 21.3], [8.945, 0.7, 21.867], [6.597, 4.174, 22.806], [9.442, 0.697, 17.954], [2.322, 5.92, 23.783], [5.496, 5.986, 21.394], [4.097, 2.179, 18.148], [2.217, 5.662, 19.855], [6.43, 6.837, 18.524], [2.41, 2.341, 19.609], [7.084, 3.238, 13.87], [9.038, 7.623, 21.813], [10.007, 0.671, 23.56], [8.558, 2.388, 19.955], [5.018, -0.138, 16.423], [6.595, 0.673, 22.813], [8.793, 2.421, 23.907], [3.651, 7.672, 23.744], [7.485, 5.926, 22.188], [9.714, 3.587, 15.069], [8.34, 8.455, 14.529], [2.322, 9.417, 23.786], [4.518, 7.686, 21.911], [7.485, 2.422, 22.188], [4.655, 4.104, 17.846], [8.791, 5.915, 23.903], [8.021, 6.006, 20.135], [2.448, 6.136, 14.959], [4.195, 4.25, 15.84], [6.416, 3.298, 17.005], [10.009, 4.172, 23.548], [1.476, 2.391, 17.867], [7.933, 2.229, 17.771], [3.647, 0.669, 23.734], [0.57, 2.413, 22.844], [5.865, 5.058, 19.018], [7.485, 9.423, 22.191], [8.96, 4.196, 21.796], [3.032, 5.837, 21.883], [8.79, 9.417, 23.914], [0.569, 5.919, 22.847], [0.569, 9.417, 22.856], [6.594, 7.673, 22.815], [1.282, 4.166, 24.62], [4.57, 4.149, 21.885], [4.614, 0.716, 21.967], [8.748, 2.14, 14.252], [9.566, 4.348, 19.788], [4.65, 5.966, 14.89], [8.246, 7.534, 17.979], [10.007, 7.672, 23.556], [9.294, 7.662, 19.724], [3.649, 4.173, 23.732], [6.722, 0.809, 18.51], [2.7, 9.904, 18.154], [5.517, 9.408, 21.386], [7.979, 1.329, 15.842], [1.016, 3.873, 20.106], [4.862, 0.251, 18.306], [3.056, 9.418, 21.945], [1.282, 0.672, 24.63], [9.599, 0.438, 19.901], [2.97, 7.632, 20.035], [5.735, 6.41, 16.683], [10.738, 9.075, 19.594], [2.321, 2.418, 23.781], [1.281, 7.666, 24.628], [5.374, 8.539, 18.561], [2.163, 9.545, 20.05], [2.885, 5.452, 18.007], [10.706, 6.191, 19.553], [3.138, 2.409, 21.935], [4.681, 1.855, 12.547], [7.478, 9.551, 16.591], [7.932, 5.033, 15.794], [8.185, 9.4, 20.224], [4.961, 1.967, 15.106], [8.543, 0.888, 12.529], [1.056, 0.872, 20.278], [5.927, 3.698, 12.029], [3.52, 8.019, 17.13], [1.527, 4.142, 16.038], [10.252, 9.305, 13.102], [1.065, 0.572, 16.707], [4.049, 7.888, 14.454], [3.684, 0.584, 20.115], [2.348, 2.113, 14.787], [9.002, 4.04, 17.932]]}, "run_times": ["melt and quench of 2 cells with the learned potential PET-MAD, 64 runs (160 atoms): 3,573 to 6,079 s each on 4 vCPUs (AMD EPYC, Intel Xeon).", "r²SCAN relaxation, 128 runs (160 atoms): 104 to 586 s each on 16 vCPUs (AMD EPYC, Intel Xeon).", "HSE06 single point, 4 runs (160 atoms): 405 to 635 s each on 16 vCPUs (AMD EPYC)."]}